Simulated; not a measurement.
{"formula": "Y6RuSn2", "space_group": "P-62m", "property": "magnetic ordering temperature, exchange couplings and magnons", "method": {"name": "r²SCAN linear response, with a classical Monte Carlo", "program": "The DFT code and UppASD 6.0.2"}, "notes": ["The spins are turned slightly, with all the electrons free to relax, and the energy is mapped on E = −Σ J e·e over pairs of unit vectors, so a positive J favours parallel spins.", "The model leaves out anisotropy, which can hold a collinear order against a small gain.", "The Curie–Weiss temperature is much rougher than an ordering temperature, and can have the wrong sign where couplings compete.", "A coupling's neighbours are the number of such pairs that an atom of its first site has, on average.", "An element's sites are numbered as they come in the structure.", "The values leave out spin–orbit coupling."], "caution": "Some of these results are doubtful; see the notes after them.", "structure": {"cell": {"a": 8.161, "c": 4.317}, "sites": [["Y", "3f", 0.4027, 0, 0], ["Y", "3g", 0.76, 0, 0.5], ["Ru", "1a", 0, 0, 0], ["Sn", "2d", "1/3", "2/3", 0.5]], "relaxed_in": "r²SCAN", "starting_structure": "a calculated one from the Alexandria database"}, "values": {"curie_temperature_K": null, "mean_field_temperature_K": null, "curie_weiss_temperature_K": 39, "model_keeps_the_order": false, "magnon_bandwidth_meV": null, "mean_spins_with_what_they_induce_μB": {"Y1": 0.35, "Ru": 0.22}, "chief_couplings": [{"pair": "Y1–Ru", "distance_Å": 3.29, "neighbours": 1, "spins": "opposed", "J_meV": -2.83}, {"pair": "Y1–Y1", "distance_Å": 4.31, "neighbours": 6, "spins": "parallel", "J_meV": 2.91}, {"pair": "Y1–Y1", "distance_Å": 5.69, "neighbours": 2, "spins": "parallel", "J_meV": -2.02}, {"pair": "Y1–Y1", "distance_Å": 6.1, "neighbours": 8, "spins": "parallel", "J_meV": 0.95}, {"pair": "Y1–Y1", "distance_Å": 7.14, "neighbours": 4, "spins": "parallel", "J_meV": -0.38}, {"pair": "Y1–Y1", "distance_Å": 8.16, "neighbours": 2, "spins": "parallel", "J_meV": -1.53}, {"pair": "Y1–Y1", "distance_Å": 8.16, "neighbours": 4, "spins": "parallel", "J_meV": 0.01}, {"pair": "Y1–Y1", "distance_Å": 8.44, "neighbours": 2, "spins": "parallel", "J_meV": 0.45}]}, "ground_state": {"method": "r²SCAN", "program": "dft", "energy_above_hull_meV_per_atom": 44, "magnetic_order": "ferrimagnetic", "kind_of_order_is_decided_in_this_method": false}, "notes_on_the_results": {"notes": ["No d or f shell in it has a moment of over 0.25 μB, so the model takes the atoms with the largest moments for its spins. Such moments needn't act as rigid spins, so its temperatures may be far off.", "In this calculation it is a metal. The moment on Y2 (0.17 μB) counts as induced, and not as a spin. Induced moments are by Hirshfeld's partitioning. The spins of Ru are given the atoms' own moments, by Hirshfeld's partitioning, since the DFT code's figure for the moment that turns with each is much smaller, or of the other sign. The magnons depend on that choice, and are rough.", "All of one atom's couplings add up to: Y1 +17.8, Ru +8.02 meV. In such a sum each counts as positive where it favours this order. The model fades them out between 12 and 24 Å, and each sum is of the faded ones, though the chief couplings are given whole. In the model, parallel spins lie 4.1 meV per spin above this order, with the structure held.", "Cooled in UppASD, the model ends in a spiral or canted state, 1.5 meV per spin below this order. That gain is 16.7% of the cooled state's energy. In that state the Y1–Y1 pairs at 4.31 Å that are parallel in this order have a mean cosine of +0.67, and the Y1–Y1 pairs at 5.69 Å that are parallel in this order have a mean cosine of −0.45.", "In a classical Monte Carlo (UppASD) the cooled state orders at 58 K, against 93 K in mean field. Since that state isn't the collinear order that was calculated, neither of its temperatures is given as a value. Couplings from small turns may not hold so far from the calculated order, so they suggest only that turning some spins would lower it. Moments this small change their size as they turn, which the model leaves out, so the temperatures may be wrong by a factor of two or more. In a ferrimagnet the Curie–Weiss temperature describes only the susceptibility far above the transition, and says little about the transition itself.", "The response is on a k-mesh of 432 points, with a smearing of 0.1 eV.", "A metal's distant couplings converge slowly. In our test on 142 metals of up to 16 atoms, by the force theorem, a k-mesh 1.5 times as fine, with the couplings faded out by 36 Å, changed the mean-field temperature by a median 1%. It changed those stiffnesses and magnon speeds that we would give as values by a median 3%, and one in ten by over 14%, and it reversed the order's stability against small turns in 9 of the metals.", "The remaining notes are on the crystal's structure and ground state.", "The magnetic order is undecided, since the lowest states are too close to rank with confidence. DFT often gives a metal weak moments that the real one lacks, so this one's may not be real."]}, "run_times": {"this_property": ["r²SCAN single point (9 atoms, 112 k-points, spin-polarised, light settings): 36 s on 4 vCPUs (Intel Xeon).", "r²SCAN single point with exchange couplings (9 atoms, 432 k-points, spin-polarised): 23 min on 16 vCPUs (Intel Xeon).", "UppASD, classical Heisenberg Monte Carlo temperature scan with the model's ground state (4 spins and 1,844 couplings per cell, supercells of some thousands of spins): 8.0 min on 2 vCPUs (AMD EPYC).", "Together these used 6.5 vCPU-hours."]}}